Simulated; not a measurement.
{"formula": "Y2NiPd3Ge4", "space_group": "P-4m2", "property": "relaxed structure and formation energy", "method": {"name": "r²SCAN", "program": "dft", "known_error": "On alloys and other crystals with few anions or none in our tests, it missed measured formation enthalpies by 0.05 eV per atom and volumes by 1.5% on average. Its competing phases and elements may have used any of our builds. Put on one zero, their energies agreed within 0.13 meV per atom in nine of ten, but about one magnetic run in fifty ended in another state."}, "notes": ["A learned potential took the relaxation's first steps, and DFT finished it. No distortion of lower symmetry was looked for, except any that an order of spins or orbitals brings, so the crystal may be unstable against one.", "The hull is built from a list of measured and predicted phases of these elements, in the same method. Most of those were relaxed by a learned potential and then loosely by DFT, which in a few left the potential's cell as it was.", "In our tests the cohesive energies of 22 transition metals missed by 0.4 eV per atom on average, and a compound carries its elements' errors in proportion.", "The states at the Fermi level are averaged over about 0.1 eV.", "A label such as Pd1 counts that element's sites, in the structure's order.", "Our list of phases has no other structure of this formula, so none was compared."], "values": {"formation_energy_eV_per_atom": -0.748, "energy_above_hull_meV_per_atom": 59, "cohesive_energy_eV_per_atom": 4.82, "band_gap_eV": 0.0, "states_at_fermi_level_per_eV_per_atom": 0.55, "unenhanced_sommerfeld_coefficient_mJ_per_K2_per_mol_of_atoms": 1.29, "density_g_per_cm3": 7.9, "volume_Å3_per_atom": 17.79, "magnetic_order": "none", "dimensions_of_bonding": 3, "is_polar": false, "nearest_neighbours_Å": {"Pd–Ge": 2.44, "Ni–Ge": 2.45, "Y–Ge": 3.16}, "neighbours": {"Y": "8 Ge (4 at 3.16 and 4 at 3.40 Å), 6 Pd (4 at 3.19 and 2 at 3.24 Å) and 2 Ni at 3.24 Å [1 more Ge at 3.80 Å]", "Ni": "4 Ge at 2.45 Å, 4 Pd at 2.93 Å and 4 Y at 3.24 Å", "Pd1": "4 Ge at 2.45 Å, 4 Ni at 2.93 Å and 4 Y at 3.24 Å", "Pd2": "5 Ge (1 at 2.44 and 4 at 2.52 Å) and 4 Y at 3.19 Å", "Ge1 and Ge2": "4 Pd at 2.52 Å, 4 Ge at 2.93 Å and 4 Y at 3.40 Å [distorted cuboctahedron]", "Ge3": "3 Pd (1 at 2.44 and 2 at 2.45 Å), 2 Ni at 2.45 Å and 4 Y at 3.16 Å"}, "lowest_mixture_of_other_formulas": [{"formula": "YPd2Ge2", "space_group": "I4/mmm", "share_of_atoms": 0.75, "formation_energy_eV_per_atom": -0.837, "structure_is_by_analogy": true}, {"formula": "YNi2Ge2", "space_group": "I4/mmm", "share_of_atoms": 0.25, "formation_energy_eV_per_atom": -0.717, "structure_is_from": "the Materials Project"}], "energy_above_that_mixture_meV_per_atom": 59}, "structure": {"cell": {"a": 4.143, "c": 10.362}, "sites": [["Y", "2g", 0, 0.5, 0.2404], ["Ni", "1a", 0, 0, 0], ["Pd", "1b", 0.5, 0.5, 0], ["Pd", "2g", 0, 0.5, 0.6387], ["Ge", "1c", 0.5, 0.5, 0.5], ["Ge", "1d", 0, 0, 0.5], ["Ge", "2g", 0, 0.5, 0.874]], "relaxed_in": "r²SCAN", "before_relaxation": {"source": "a calculated one from the Alexandria database", "space_group": "P-4m2", "cell": {"a": 4.203, "c": 10.355}, "sites": [["Y", "2g", 0, 0.5, 0.24], ["Ni", "1a", 0, 0, 0], ["Pd", "1b", 0.5, 0.5, 0], ["Pd", "2g", 0, 0.5, 0.6394], ["Ge", "1c", 0.5, 0.5, 0.5], ["Ge", "1d", 0, 0, 0.5], ["Ge", "2g", 0, 0.5, 0.8757]]}}, "notes_on_the_results": {"notes": ["The formation energy is relative to hcp Y (ferromagnetic in r²SCAN, unlike the real metal; the moments lower that metal by about 40 meV per Y atom), ferromagnetic fcc Ni, fcc Pd (ferromagnetic in r²SCAN, unlike the real metal; the moments lower that metal by about 10 meV per Pd atom) and diamond Ge.", "No lower state came from starting with parallel or opposed spins."]}, "run_times": {"relaxation_and_ground_state": ["The learned potential PET-OMat, first guess at the structure, which DFT may not use (10 atoms): 11 s on 4 vCPUs (AMD EPYC).", "r²SCAN single point, 8 runs (10 atoms): from 9 s (200 k-points, light settings) to 27 s (196 k-points, spin-polarised, light settings) on 4 vCPUs (AMD EPYC), summing to 2.4 min.", "r²SCAN single point, 3 runs (20 atoms, spin-polarised, light settings): from 24 s (100 k-points) to 33 s (98 k-points) on 16 vCPUs (AMD EPYC), summing to 88 s.", "r²SCAN relaxation, 2 runs (10 atoms, 5 steps): 14 s (486 k-points) and 15 s (256 k-points) on 16 vCPUs (AMD EPYC).", "r²SCAN single point with band energies (10 atoms, 256 k-points, bands at 126 k-points): 12 s on 16 vCPUs (AMD EPYC).", "Together these used 45 vCPU-minutes."]}}